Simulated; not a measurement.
{"formula": "C16H15NO4S", "space_group": "P-1", "property": "relaxed structure and formation energy", "method": {"name": "r²SCAN+rVV10", "program": "dft", "known_error": "On molecular and organic crystals with hydrogen in our tests, none with a Hubbard U, it put 14 formation energies 0.1 eV per atom below their measured enthalpies, and made volumes 5% too small, on average. Its competing phases and elements may have used any of our builds. Put on one zero, their energies agreed within 0.13 meV per atom in nine of ten, but about one magnetic run in fifty ended in another state."}, "notes": ["The hull is built from a list of measured and predicted phases of these elements, in the same method. Most of those were relaxed by a learned potential and then loosely by DFT, which in a few left the potential's cell as it was.", "The formation energy leaves out zero-point energy, which matters with so much hydrogen, and in our tests those of compounds rich in N–H bonds lay 0.06 to 0.19 eV per atom below their measured enthalpies.", "The cohesive energy is relative to free atoms, and not to free molecules.", "An organic compound can lie far above the hull and still keep, since its bonds change only over high barriers.", "The groups are judged by their atoms' distances, and leave out bonds to metals.", "A label such as C1 counts that element's sites, in the structure's order.", "The formation energy is relative to graphite, H₂ molecules, O₂ molecules, N₂ molecules and orthorhombic S₈.", "Our list of phases has no other structure of this formula, so none was compared.", "In a crystal of molecules, the gap in r²SCAN+rVV10 was typically 35 to 45% narrower than by G₀W₀ in our tests."], "structure": {"cell": {"a": 7.637, "b": 8.492, "c": 11.044, "alpha": 84.12, "beta": 81.85, "gamma": 81.21}, "sites": [["C", "2i", 0.0163, 0.4003, 0.2017], ["C", "2i", 0.0105, 0.8913, 0.3479], ["C", "2i", 0.0292, 0.5551, 0.1509], ["C", "2i", 0.0367, 0.7635, 0.4365], ["C", "2i", 0.1203, 0.3472, 0.8866], ["C", "2i", 0.1499, 0.9197, 0.2563], ["C", "2i", 0.1456, 0.6595, 0.7844], ["C", "2i", 0.2036, 0.6681, 0.4342], ["C", "2i", 0.2235, 0.061, 0.9018], ["C", "2i", 0.2616, 0.1838, 0.4644], ["C", "2i", 0.2815, 0.4104, 0.8781], ["C", "2i", 0.2933, 0.5658, 0.8269], ["C", "2i", 0.3162, 0.825, 0.2521], ["C", "2i", 0.3413, 0.6995, 0.3436], ["C", "2i", 0.3789, 0.0858, 0.8012], ["C", "2i", 0.4622, 0.86, 0.1517], ["H", "2i", -0.0125, 0.163, 0.9826], ["H", "2i", 0.1167, 0.0318, 0.6503], ["H", "2i", 0.134, 0.3263, 0.2303], ["H", "2i", 0.1547, 0.6029, 0.1419], ["H", "2i", 0.1292, 0.0184, 0.1867], ["H", "2i", 0.1575, 0.7796, 0.7441], ["H", "2i", 0.2204, 0.5695, 0.504], ["H", "2i", 0.2544, 0.0596, 0.4503], ["H", "2i", 0.3256, 0.188, 0.5464], ["H", "2i", 0.3289, 0.177, 0.7322], ["H", "2i", 0.3404, 0.2363, 0.3852], ["H", "2i", 0.4182, 0.6134, 0.8232], ["H", "2i", 0.4081, 0.954, 0.0868], ["H", "2i", 0.4699, 0.6244, 0.3434], ["H", "2i", 0.4778, 0.8644, 0.8075], ["O", "2i", 0.0899, 0.2778, 0.4724], ["O", "2i", 0.2048, 0.9245, 0.9469], ["O", "2i", 0.3977, 0.2366, 0.071], ["O", "2i", 0.4349, 0.9439, 0.7437], ["N", "2i", 0.1055, 0.1893, 0.933], ["S", "2i", 0.4703, 0.3087, 0.9469]], "relaxed_in": "r²SCAN+rVV10", "before_relaxation": {"source": "a measured one from the Crystallography Open Database", "space_group": "P-1", "cell": {"a": 7.721, "b": 8.695, "c": 11.347, "alpha": 83.09, "beta": 79.79, "gamma": 81.38}, "sites": [["C", "2i", 0.0009, 0.4077, 0.2001], ["C", "2i", 0.0093, 0.893, 0.3453], ["C", "2i", 0.0161, 0.56, 0.153], ["C", "2i", 0.0282, 0.7681, 0.4304], ["C", "2i", 0.128, 0.3467, 0.8852], ["C", "2i", 0.1516, 0.9175, 0.2552], ["C", "2i", 0.1579, 0.6515, 0.7889], ["C", "2i", 0.1878, 0.6724, 0.428], ["C", "2i", 0.2252, 0.0646, 0.9019], ["C", "2i", 0.2672, 0.1756, 0.4671], ["C", "2i", 0.2876, 0.4063, 0.8784], ["C", "2i", 0.3007, 0.5602, 0.8303], ["C", "2i", 0.3111, 0.8237, 0.2505], ["C", "2i", 0.3276, 0.701, 0.3391], ["C", "2i", 0.3838, 0.0897, 0.8029], ["C", "2i", 0.4623, 0.8567, 0.151], ["H", "2i", 0.0164, 0.1736, 0.9825], ["H", "2i", 0.097, 0.0402, 0.6519], ["H", "2i", 0.0988, 0.3444, 0.2247], ["H", "2i", 0.1232, 0.5995, 0.1471], ["H", "2i", 0.1383, 0.0003, 0.1961], ["H", "2i", 0.1685, 0.7526, 0.7537], ["H", "2i", 0.2006, 0.5887, 0.4864], ["H", "2i", 0.2513, 0.0718, 0.4544], ["H", "2i", 0.316, 0.1725, 0.5397], ["H", "2i", 0.3439, 0.17, 0.7416], ["H", "2i", 0.3469, 0.2174, 0.4003], ["H", "2i", 0.4063, 0.6014, 0.8261], ["H", "2i", 0.415, 0.9456, 0.0991], ["H", "2i", 0.4354, 0.6368, 0.3384], ["H", "2i", 0.4779, 0.8815, 0.7988], ["O", "2i", 0.1027, 0.2709, 0.4774], ["O", "2i", 0.2049, 0.9313, 0.9469], ["O", "2i", 0.3971, 0.2346, 0.0663], ["O", "2i", 0.4419, 0.9494, 0.749], ["N", "2i", 0.1099, 0.1895, 0.9312], ["S", "2i", 0.4706, 0.3058, 0.9437]]}}, "values": {"formation_energy_eV_per_atom": -0.196, "energy_above_hull_meV_per_atom": 233, "cohesive_energy_eV_per_atom": 5.0, "band_gap_eV": 3.17, "gap_is_direct": true, "least_direct_gap_eV": 3.17, "density_g_per_cm3": 1.51, "volume_Å3_per_atom": 9.44, "magnetic_order": "none", "covalent_groups_of_non_metals_per_formula_unit": {"C16H15NO4S": 1}, "dimensions_of_bonding": 0, "is_polar": false, "nearest_neighbours_Å": {"H–O": 0.98, "H–N": 1.03, "C–H": 1.08, "C–O": 1.23, "C–C": 1.38, "O–S": 1.51}, "neighbours": {"C1, C2, C3, C6, C7, C8, C12 and C14": "1 H at 1.08 to 1.09 Å and 2 C at 1.38 to 1.40 Å (C–C–C 119 to 122°)", "C4": "1 O at 1.35 Å and 2 C at 1.40 Å", "C5": "2 C at 1.39 and 1.40 Å and 1 N at 1.40 Å", "C9": "1 O at 1.23 Å, 1 N at 1.34 Å (O–C–N 122°) and 1 C at 1.53 Å", "C10": "3 H at 1.09 Å and 1 O at 1.42 Å", "C11": "2 C at 1.39 and 1.40 Å (120° apart) and 1 S at 1.79 Å", "C13": "3 C (1 at 1.39, 1 at 1.40 and 1 at 1.50 Å)", "C15": "1 H at 1.09 Å, 1 O at 1.40 Å and 2 C at 1.53 Å", "C16": "1 H at 1.09 Å, 2 C at 1.50 and 1.53 Å (C–C–C 113°) and 1 S at 1.85 Å", "H1": "1 N at 1.03 Å, facing 1 O at 1.79 Å (N–H···O 167°)", "H2, H3, H4, H5, H6, H7, H8, H9, H10, H11, H12, H13 and H14": "1 C at 1.08 to 1.09 Å", "H15": "1 O at 0.98 Å, facing 1 O at 1.82 Å (O–H···O 162°)", "O1": "2 C at 1.35 and 1.42 Å (118° apart)", "O2": "1 C at 1.23 Å", "O3": "1 S at 1.51 Å", "O4": "1 H at 0.98 Å and 1 C at 1.40 Å", "N": "1 H at 1.03 Å and 2 C at 1.34 and 1.40 Å (C–N–C 125°)", "S": "1 O at 1.51 Å and 2 C at 1.79 and 1.85 Å"}, "lowest_mixture_of_other_formulas": [{"formula": "C", "share_of_atoms": 0.412}, {"formula": "H2O", "space_group": "R-3", "share_of_atoms": 0.324, "formation_energy_eV_per_atom": -1.067, "structure_is_from": "the Materials Project"}, {"formula": "(NH4)2S", "space_group": "Fm-3m", "share_of_atoms": 0.112, "formation_energy_eV_per_atom": -0.377, "structure_is_from": "OQMD"}, {"formula": "CH4", "space_group": "I-43m", "share_of_atoms": 0.101, "formation_energy_eV_per_atom": -0.258, "structure_is_from": "the Materials Project"}, {"formula": "(NH4)2S5", "space_group": "P2_1/c", "share_of_atoms": 0.051, "formation_energy_eV_per_atom": -0.3, "structure_is_from": "the Materials Project"}], "energy_above_that_mixture_meV_per_atom": 233}, "measured": ["Measured at an unlisted temperature: a = 7.721 Å, b = 8.695 Å, c = 11.347 Å, α = 83.09°, β = 79.79° and γ = 81.38° (Kumaradhas and Nirmala, Acta Crystallographica C, 1997; COD 2005967). The relaxed volume is 5.3% smaller. In the measured cell, the relaxed fractional coordinates put every atom but H within 0.15 Å of its measured place, and every H within 0.31 Å. A measured place of H is often rough, above all where it was found with X-rays, which hardly see H and put it too near the atom that it is bonded to."], "notes_on_the_results": {"notes": ["DFT reaches this structure both by itself and after a learned potential has taken the relaxation's first steps. No distortion of lower symmetry was looked for, except any that an order of spins or orbitals brings, so the crystal may be unstable against one.", "Its volume ends 5% smaller than in the measured structure from which it began. The calculation leaves out thermal and zero-point expansion.", "The strongest bonds, judged by their lengths, form separate C₁₆H₁₅O₄NS groups, and the shortest contact between those is H–O at 1.79 Å. Between atoms other than H it is O–O at 2.77 Å.", "No moments survive from a start with parallel spins.", "The band gap is direct, at the zone-boundary point k = (0.5, 0.5, 0.5). The valence bands are as high at a point near k = (0.45, 0.42, −0.35), to within 0.01 eV. Here k is in the reciprocal axes of the conventional cell."]}, "run_times": {"relaxation_and_ground_state": ["The learned potential PET-MAD, first guess at the structure, which DFT may not use (74 atoms): 61 s on 4 vCPUs (AMD EPYC).", "r²SCAN+rVV10 single point, 2 runs (74 atoms, 18 k-points, spin-polarised): 16 s each on 16 vCPUs (AMD EPYC).", "r²SCAN+rVV10 relaxation, 3 runs (74 atoms): from 24 s (72 k-points, 2 steps) to 1.8 min (12 k-points, 16 steps) on 16 vCPUs, summing to 2.8 min.", "r²SCAN+rVV10 single point with band energies, 2 runs (74 atoms, 18 k-points): 56 s (bands at 66 k-points) and 58 s (bands at 47 k-points) on 16 vCPUs (Intel Xeon).", "Together these used 88 vCPU-minutes."]}}